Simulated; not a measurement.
{"formula": "Tl3Bi3NpSe8", "space_group": "R-3m", "property": "refractive index and optical absorption", "method": {"name": "r²SCAN+rVV10 by independent particles, moved to HSE06's gap, without excitons, local fields, phonons or spin–orbit coupling", "program": "dft", "known_error": "In our test on PbTe, whose gap spin–orbit coupling nearly closes, this method falsely made it a solar cell of 28% efficiency."}, "notes": ["Spin–orbit coupling, which is left out, splits a partly filled f shell, and may change the gap and this spectrum markedly.", "The onsets share the error of HSE06's gap. We have no test on such magnets, and in our tests on four magnetic dioxides of actinides HSE06 missed the measured gap by 0.3 eV on average.", "The remaining notes are on the crystal's structure and ground state.", "A partly filled 5f shell has several states in r²SCAN, and a calculation can end in one that is up to 0.1 eV per atom above the lowest, with another gap and another ranking of the magnetic orders.", "The ground state's moments on neptunium are the spins alone, without the orbital moments that spin–orbit coupling brings. The real moments on neptunium, and their order, may be quite different, or they may vanish.", "r²SCAN puts the filled 5f levels of neptunium too high and the empty ones too low, so the real gap may be much wider than r²SCAN's.", "The ground state's band edges weren't searched for again with spin–orbit coupling, so its gap with that may be too wide. The ground state's two gaps alone don't show whether spin–orbit coupling has inverted the bands.", "With spin–orbit coupling a gap in r²SCAN+rVV10 is usually too narrow, unless the bands are inverted, so it needn't be nearer the real one than the gap without.", "r²SCAN+rVV10 can choose the wrong magnetic order, or give one to a crystal that really has none."], "caution": "Some of these results are doubtful; see the notes after them.", "values": {"refractive_index_at_long_wavelengths": 3.49, "electronic_permittivity": 12.2, "refractive_index_at_589_nm": 4.43, "refractive_index_at_589_nm_by_polarisation": {"across c": 4.44, "along c": 4.41}, "birefringence_at_long_wavelengths": 0.013, "birefringence_at_589_nm": 0.057, "abbe_number": null, "onset_of_direct_absorption_at_1_per_μm_eV": 1.42, "onset_above_band_gap_eV": 0.5, "onset_of_direct_absorption_at_10_per_μm_eV": 2.09, "direct_absorption_at_589_nm_per_μm": 10, "efficiency_of_an_ideal_solar_cell_0.5_μm_thick_by_direct_absorption_percent": 19.6}, "structure": {"cell": {"a": 8.389, "c": 22.905}, "sites": [["Tl", "9d", 0.5, 0, 0.5], ["Bi", "9e", 0.5, 0, 0], ["Np", "3a", 0, 0, 0], ["Se", "6c", 0, 0, 0.2605], ["Se", "18h", 0.1614, 0.8386, 0.0708]], "relaxed_in": "r²SCAN+rVV10", "starting_structure": "a calculated one from the Alexandria database"}, "ground_state": {"method": "r²SCAN+rVV10", "program": "dft", "energy_above_hull_meV_per_atom": 31, "magnetic_order": "antiferromagnetic", "kind_of_order_is_decided_in_this_method": false}, "notes_on_the_results": {"notes": ["Spin–orbit coupling takes much of r²SCAN+rVV10's gap, so this spectrum, which lacks it, may be far from the real one.", "Every transition is moved up by 0.23 eV, which makes the least direct gap 0.92 eV, as in HSE06. That is also its band gap.", "The transition across r²SCAN+rVV10's least direct gap is weak: its Kane energy 2|p|²/m is 0.32 eV, as a mean over polarisations (0.00 across c and 0.95 along c). The first transition at that point whose mean Kane energy is 1 eV or more lies 0.44 eV higher.", "Direct absorption that is under 1 per μm, but can still matter in a thick piece, begins at the least direct gap of 0.92 eV.", "The polarisations' onsets lie close together: their spread, from where one reaches 1 per μm to where all do, is 0.07 eV.", "Up to 8 eV, the mean ε₂, smoothed by 0.1 eV, has a peak of 27 at 3.2 eV.", "Light of 589 nm lies above the direct gap, so the index there is the real part of a complex one, which we haven't tested and which can change fast with the wavelength. The mean index rises by 0.6303 from 656 to 486 nm, for an Abbe number of 5.4, which doesn't count, since the crystal absorbs at or near those wavelengths.", "Sunlight (AM1.5G) offers 52.1 mA/cm² above the band gap of 0.92 eV, of which a film 500 nm thick on a mirror, with no reflection at its front, absorbs 34.4. With only the radiative loss of a perfect absorber with that gap, a film's efficiency would be 19.6%.", "In a magnet one shift for all transitions is crude, and those within an ion's own shell, which colour many such crystals, are missing. With Tl, Bi and Np, spin–orbit coupling could lower the edge by anything from almost nothing to about 1.2 eV, and no value from this spectrum is corrected for that. If p, d or f levels of Tl, Bi and Np form a band edge, spin–orbit coupling mixes them, which can brighten a weak or forbidden transition, though not one that parity forbids. r²SCAN+rVV10 misplaces the f levels of Np, so the transitions from or to them are unreliable.", "The remaining notes are on the crystal's structure and ground state.", "The magnetic order is undecided, since the states that were compared may fill their orbitals differently. The spins lie 8.4 Å or more apart and hardly couple, so they would be paramagnetic at all but the lowest temperatures.", "An earlier run with moments ended about 14 meV per atom below the ground state that is given, in a state of the electrons that the final runs didn't find again. So the crystal's energy is probably too high by about that, and the differences between its magnetic orders are in doubt."]}, "run_times": {"this_property": ["HSE06 single point with band energies, 2 runs (30 atoms, 8 k-points, bands at 7 k-points, spin-polarised): 26 to 29 min each on 32 vCPUs (Intel Xeon).", "PBEsol+U single point, 2 runs (30 atoms, 4 k-points, spin-polarised): 59 to 96 s each on 4 vCPUs (Intel Xeon).", "PBEsol+U search for the lowest filling of the orbitals (30 atoms, 4 k-points, spin-polarised, light settings): 6.8 min on 16 vCPUs (Intel Xeon).", "r²SCAN+rVV10 single point with independent-particle optics, 2 runs (30 atoms, 54 k-points, spin-polarised): 9.1 min (1 k-point for the optics, 72 empty bands) and 2.7 h (185 empty bands, k·p interpolation between the k-points) on 16 vCPUs (Intel Xeon).", "Together these used 76 vCPU-hours."]}}